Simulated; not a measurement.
{"series": "Hyperfine couplings: pairs of H in oxygen vacancies in amorphous In–Ga–Zn oxide (In:Ga:Zn = 1:3:2)", "what_changes": "the site", "about": "These values are gathered from the members' own records, and the series may have further members that aren't given here. A pair of members is compared in the methods that have both. The methods disagree on it if two put it in opposite orders, each by more than any stated margin, and it's otherwise too close to tell if one is within that margin. Signs are counted likewise. A percentage is null where the mean size is within the margin. Agreement between methods doesn't show that they're right.", "quantities": [{"quantity": "¹H's isotropic coupling at an H that isn't a hydroxyl's at charge +1 (with a neutral H atom or a hole on O), in MHz", "methods_and_checks": ["Plane-wave PAW DFT in VASP 6.6.1, with the potentials In_d, Ga_d_GW, Zn, O and H, at 450 eV, in a periodic amorphous cell of about 72 metal atoms, made self-consistent at the one k-point (¼, ¼, ¼). Each run begins with a rough one in PBEsol, which in a charged cell gives a BRMIX warning, as it starts from neutral atoms. Every run is a single point at a structure that r²SCAN relaxed in our DFT code, in a cell that a learned potential had quenched. A defect's structure is a minimum from a search about one site. It needn't be the lowest there, nor its charge the stable one. The cell has one defect for about 100 O, and a uniform background cancels any charge. Its O are matched to the perfect film's by the least movement, which also names any vacant site, and a distance from the defect is from the nearest of that site and its H. r²SCAN and LAK are meta-GGAs, and HSE06 is a screened hybrid. A hyperfine coupling, as ESR or ENDOR sees it, is between the cell's one unpaired electron and a nucleus, with the atoms at rest, scalar relativity and no spin–orbit coupling. It has an isotropic (Fermi contact) part and a dipolar one, and its principal values include both. The core's polarisation is included for O, and left out for the metals. The nuclear g-factors are 5.586 for ¹H, −0.758 for ¹⁷O, 1.231 for ¹¹⁵In, 1.344 for ⁶⁹Ga and 0.350 for ⁶⁷Zn, from PySCF's table. An atom's spin is that within its own sphere, so the atoms' spins add up to less than one, and H's small sphere holds only about 37% of a neutral H atom's. The spread is the share of the atoms over which the spin lies, by the participation ratio of their spins' sizes. The pattern's standard deviation is that in field of all the ESR lines together, resolved splittings included, from the couplings of all the cell's In, Ga and H, taken as those isotopes, over all directions, at a g of 2 and in a much greater field. It isn't one line's width, and where one nucleus gives most of it, ESR may see separate lines. In, Ga and Zn count as bonded to O within 2.65, 2.35 and 2.5 Å, and to H within 2.45, 2.2 and 2.25, and H to O within 1.3. Such a form is almost never the stable one, and many sites have none. Of about 2,100, 99% lay over the mean of the two neighbouring charges in HSE06, and a neutral H atom by 1.7 to 3.2 eV. In eight small radicals in r²SCAN, each element's largest principal values were on average within 3% of those of PySCF with all electrons. In another, whose spin lies in a p orbital of O, r²SCAN's isotropic part there was 50% too large, and HSE06's 4%. At a Zn with spin in its d shell, the core's term that is left out can exceed the isotropic coupling. In six defects' cells in r²SCAN, four k-points moved the largest isotropic coupling by at most 3%, though in three the gap closed, so a larger cell, which wasn't tried, might not hold the electron so. LAK's and HSE06's values are at r²SCAN's structure, and would differ at their own. No second code has repeated a film. Against the largest principal values at ten nuclei, of interstitial Zn in ZnSe, H in CaF₂, muonium in MgO and the radicals ZnH, GaO and InO, HSE06's median miss was 5%, with eight within 30%, which passes our bars of 15% and three quarters. r²SCAN's was 5%, and LAK's 6%. But the only Ga and In among them, in GaO and InO, were 46 and 68% too small in HSE06, 30 and 44% in r²SCAN, and 10 and 12% in LAK. We found no measured coupling of a vacancy, or in a film."], "members": [{"member": "cell 5, site 78, H 167 (GaZn)", "r²SCAN": 55.0, "LAK": 52.0, "HSE06": 50.0}, {"member": "cell 5, site 78, H 168 (Zn)", "r²SCAN": 1093.0, "LAK": 1085.0, "HSE06": 1113.0}], "agreement": {"margin": 10.0, "all methods": {"on_each_member's_sign": {"agree": 2, "disagree": 0}, "on_each_pair's_order": {"agree": 1, "disagree": 0}}, "LAK against r²SCAN": {"on_each_member's_sign": {"agree": 2, "disagree": 0}, "on_each_pair's_order": {"agree": 1, "disagree": 0}, "mean_difference": -5.5, "mean_absolute_difference_as_percent_of_the_mean_size": 1.0, "mean_absolute_difference_in_changes_between_members_as_percent_of_their_mean_size": 0.5}, "HSE06 against r²SCAN": {"on_each_member's_sign": {"agree": 2, "disagree": 0}, "on_each_pair's_order": {"agree": 1, "disagree": 0}, "mean_difference": 7.5, "mean_absolute_difference_as_percent_of_the_mean_size": 2.2, "mean_absolute_difference_in_changes_between_members_as_percent_of_their_mean_size": 2.4}}}]}